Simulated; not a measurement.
{"series": "Monolayers with P on the site of an anion beside P on the site of an anion across the layer", "what_changes": "the host", "about": "These values are gathered from the members' own records, and the series may have further members that aren't given here. A pair of members is compared in the methods that have both. The methods disagree on it if two put it in opposite orders, each by more than any stated margin, and it's otherwise too close to tell if one is within that margin. Signs are counted likewise. A percentage is null where the mean size is within the margin. Agreement between methods doesn't show that they're right.", "quantities": [{"quantity": "the neutral defect's formation energy, with every element from its own phase, in eV", "methods_and_checks": ["Plane-wave DFT, of single defects or pairs in free-standing monolayers, in cells of 72 to 252 sites at Γ, with no spin–orbit coupling. Each charge's lowest shape and spin was searched for, and charged cells are corrected to a lone defect. HSE06, r²SCAN+rVV10 and rev-vdW-DF2 are relaxed on their own lattices. The screened hybrid, whose exact exchange follows the sheet's screening, is a single point on HSE06's structure. X_Y is X on a site of Y, v a vacancy, ad an adatom and i an interstitial. The levels missed their lab check, by about 15% of the gap against 12 that were measured on substrates, and ordered those no better than chance. HSE06's type of doping was right in 24 of 26 cases. No formation energy was checked against a measurement."], "members": [{"member": "P_S–P_S(across) in MoS₂", "HSE06": 3.62, "r²SCAN+rVV10": 3.66, "rev-vdW-DF2": 3.57}, {"member": "P_S–P_S(across) in WS₂", "HSE06": 3.96, "r²SCAN+rVV10": 3.98, "rev-vdW-DF2": 3.85}, {"member": "P_Se–P_Se(across) in WSe₂", "HSE06": 2.47, "r²SCAN+rVV10": 2.39, "rev-vdW-DF2": 2.2}, {"member": "P_Se–P_Se(across) in MoSe₂", "HSE06": 2.38, "r²SCAN+rVV10": 2.35, "rev-vdW-DF2": 2.18}, {"member": "P_Te–P_Te(across) in MoTe₂", "HSE06": 0.53, "r²SCAN+rVV10": 0.44, "rev-vdW-DF2": 0.37}], "agreement": {"margin": 0.1, "all methods": {"on_each_member's_sign": {"agree": 5, "disagree": 0}, "on_each_pair's_order": {"agree": 9, "disagree": 0, "too_close_to_tell": 1}}, "r²SCAN+rVV10 against HSE06": {"on_each_member's_sign": {"agree": 5, "disagree": 0}, "on_each_pair's_order": {"agree": 9, "disagree": 0, "too_close_to_tell": 1}, "mean_difference": -0.028, "mean_absolute_difference_as_percent_of_the_mean_size": 2.0, "mean_absolute_difference_in_changes_between_members_as_percent_of_their_mean_size": 4.4}, "rev-vdW-DF2 against HSE06": {"on_each_member's_sign": {"agree": 5, "disagree": 0}, "on_each_pair's_order": {"agree": 9, "disagree": 0, "too_close_to_tell": 1}, "mean_difference": -0.158, "mean_absolute_difference_as_percent_of_the_mean_size": 6.1, "mean_absolute_difference_in_changes_between_members_as_percent_of_their_mean_size": 6.5}}}, {"quantity": "the (+1/0) level, in eV above the middle of each method's own gap", "methods_and_checks": ["Plane-wave DFT, of single defects or pairs in free-standing monolayers, in cells of 72 to 252 sites at Γ, with no spin–orbit coupling. Each charge's lowest shape and spin was searched for, and charged cells are corrected to a lone defect. HSE06, r²SCAN+rVV10 and rev-vdW-DF2 are relaxed on their own lattices. The screened hybrid, whose exact exchange follows the sheet's screening, is a single point on HSE06's structure. X_Y is X on a site of Y, v a vacancy, ad an adatom and i an interstitial. The levels missed their lab check, by about 15% of the gap against 12 that were measured on substrates, and ordered those no better than chance. HSE06's type of doping was right in 24 of 26 cases. No formation energy was checked against a measurement."], "members": [{"member": "P_S–P_S(across) in MoS₂", "note": "HSE06's gap is 2.22 eV.", "HSE06": -1.27, "screened hybrid": -1.23, "r²SCAN+rVV10": -1.13, "rev-vdW-DF2": -1.17}, {"member": "P_S–P_S(across) in WS₂", "note": "HSE06's gap is 2.36 eV.", "HSE06": -1.41, "screened hybrid": -1.37, "r²SCAN+rVV10": -1.28}, {"member": "P_Se–P_Se(across) in WSe₂", "note": "No such level was found in or near the gap."}, {"member": "P_Se–P_Se(across) in MoSe₂", "note": "HSE06's gap is 1.98 eV.", "HSE06": -1.21, "screened hybrid": -1.15}, {"member": "P_Te–P_Te(across) in MoTe₂", "note": "No such level was found in or near the gap."}], "agreement": {"margin": 0.1, "all methods": {"on_each_member's_sign": {"agree": 3, "disagree": 0}, "on_each_pair's_order": {"agree": 2, "disagree": 0, "too_close_to_tell": 1}}, "screened hybrid against HSE06": {"on_each_member's_sign": {"agree": 3, "disagree": 0}, "on_each_pair's_order": {"agree": 2, "disagree": 0, "too_close_to_tell": 1}, "mean_difference": 0.0467, "mean_absolute_difference_as_percent_of_the_mean_size": 3.6, "mean_absolute_difference_in_changes_between_members_as_percent_of_their_mean_size": 10.0}, "r²SCAN+rVV10 against HSE06": {"on_each_member's_sign": {"agree": 2, "disagree": 0}, "on_each_pair's_order": {"agree": 1, "disagree": 0}, "mean_difference": 0.135, "mean_absolute_difference_as_percent_of_the_mean_size": 10.1, "mean_absolute_difference_in_changes_between_members_as_percent_of_their_mean_size": 7.1}}}, {"quantity": "the (0/-1) level, in eV above the middle of each method's own gap", "methods_and_checks": ["Plane-wave DFT, of single defects or pairs in free-standing monolayers, in cells of 72 to 252 sites at Γ, with no spin–orbit coupling. Each charge's lowest shape and spin was searched for, and charged cells are corrected to a lone defect. HSE06, r²SCAN+rVV10 and rev-vdW-DF2 are relaxed on their own lattices. The screened hybrid, whose exact exchange follows the sheet's screening, is a single point on HSE06's structure. X_Y is X on a site of Y, v a vacancy, ad an adatom and i an interstitial. The levels missed their lab check, by about 15% of the gap against 12 that were measured on substrates, and ordered those no better than chance. HSE06's type of doping was right in 24 of 26 cases. No formation energy was checked against a measurement."], "members": [{"member": "P_S–P_S(across) in MoS₂", "note": "HSE06's gap is 2.22 eV.", "HSE06": 0.1, "screened hybrid": 0.06, "r²SCAN+rVV10": 0.13, "rev-vdW-DF2": 0.09}, {"member": "P_S–P_S(across) in WS₂", "note": "HSE06's gap is 2.36 eV.", "HSE06": -0.14, "screened hybrid": -0.15, "r²SCAN+rVV10": -0.1, "rev-vdW-DF2": -0.12}, {"member": "P_Se–P_Se(across) in WSe₂", "note": "HSE06's gap is 2.08 eV.", "HSE06": 0.16, "screened hybrid": 0.15, "r²SCAN+rVV10": 0.19, "rev-vdW-DF2": 0.17}, {"member": "P_Se–P_Se(across) in MoSe₂", "note": "HSE06's gap is 1.98 eV.", "HSE06": 0.33, "screened hybrid": 0.31, "r²SCAN+rVV10": 0.37, "rev-vdW-DF2": 0.32}, {"member": "P_Te–P_Te(across) in MoTe₂", "note": "HSE06's gap is 1.57 eV.", "HSE06": 0.63, "screened hybrid": 0.63, "r²SCAN+rVV10": 0.65, "rev-vdW-DF2": 0.61}], "agreement": {"margin": 0.1, "all methods": {"on_each_member's_sign": {"agree": 3, "disagree": 0, "too_close_to_tell": 2}, "on_each_pair's_order": {"agree": 9, "disagree": 0, "too_close_to_tell": 1}}, "screened hybrid against HSE06": {"on_each_member's_sign": {"agree": 4, "disagree": 0, "too_close_to_tell": 1}, "on_each_pair's_order": {"agree": 9, "disagree": 0, "too_close_to_tell": 1}, "mean_difference": -0.016, "mean_absolute_difference_as_percent_of_the_mean_size": 5.9, "mean_absolute_difference_in_changes_between_members_as_percent_of_their_mean_size": 5.1}, "r²SCAN+rVV10 against HSE06": {"on_each_member's_sign": {"agree": 3, "disagree": 0, "too_close_to_tell": 2}, "on_each_pair's_order": {"agree": 9, "disagree": 0, "too_close_to_tell": 1}, "mean_difference": 0.032, "mean_absolute_difference_as_percent_of_the_mean_size": 11.8, "mean_absolute_difference_in_changes_between_members_as_percent_of_their_mean_size": 2.8}, "rev-vdW-DF2 against HSE06": {"on_each_member's_sign": {"agree": 4, "disagree": 0, "too_close_to_tell": 1}, "on_each_pair's_order": {"agree": 9, "disagree": 0, "too_close_to_tell": 1}, "mean_difference": -0.002, "mean_absolute_difference_as_percent_of_the_mean_size": 5.1, "mean_absolute_difference_in_changes_between_members_as_percent_of_their_mean_size": 5.6}}}]}